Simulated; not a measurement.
{"formula": "AgPSe4", "space_group": "P-1", "property": "electric field gradients and quadrupole couplings", "method": {"name": "r²SCAN+rVV10", "program": "dft", "known_error": "In our tests on 74 crystals, 83 quadrupole couplings of various elements lay typically 10% from the measured ones, and within 25% four times in five, though small ones can be far off."}, "notes": ["The gradients are for atoms at rest. Vzz is the tensor's principal value of largest size. A site's number counts its element's sites in the structure's order.", "The remaining notes are on the crystal's structure and ground state.", "r²SCAN+rVV10 puts Cu's and Ag's filled d levels too high, so such a compound's gap is typically 0.6 to 1.1 eV too narrow, and can close."], "caution": "Some of these results are doubtful; see the notes after them.", "structure": {"cell": {"a": 6.022, "b": 7.312, "c": 7.989, "alpha": 83.17, "beta": 97.42, "gamma": 80.21}, "sites": [["Ag", "1a", 0, 0, 0], ["Ag", "1h", 0.5, 0.5, 0.5], ["P", "2i", 0.1923, 0.7221, 0.7357], ["Se", "2i", 0.1236, 0.258, 0.1513], ["Se", "2i", 0.1448, 0.7465, 0.4561], ["Se", "2i", 0.3304, 0.9557, 0.8384], ["Se", "2i", 0.4305, 0.4494, 0.8032]], "relaxed_in": "r²SCAN+rVV10", "starting_structure": "a calculated one from the Alexandria database"}, "values": {"sites": {"Ag1": {"Vzz_1e21_V_per_m2": 3.08, "asymmetry": 0.33, "Vzz_axis": "at 90° to its shortest bond (to Se)"}, "Ag2": {"Vzz_1e21_V_per_m2": 3.13, "asymmetry": 0.29, "Vzz_axis": "at 86° to its shortest bond (to Se)"}, "P": {"Vzz_1e21_V_per_m2": -0.63, "asymmetry": 0.93}, "Se1": {"Vzz_1e21_V_per_m2": -41.9, "asymmetry": 0.6}, "Se2": {"Vzz_1e21_V_per_m2": -43.5, "asymmetry": 0.56}, "Se3": {"Vzz_1e21_V_per_m2": -41.9, "asymmetry": 0.56}, "Se4": {"Vzz_1e21_V_per_m2": -41.7, "asymmetry": 0.53}}}, "ground_state": {"method": "r²SCAN+rVV10", "program": "dft", "energy_above_hull_meV_per_atom": 83, "magnetic_order": "none"}, "notes_on_the_results": {"notes": ["By Löwdin's projections, Ag1's d orbitals hold 9.63 electrons, and dxy + dx²−y² − (dxz + dyz)/2 − dz² is −0.30, with z along the axis of Vzz; Ag2's d orbitals hold 9.63 electrons, and dxy + dx²−y² − (dxz + dyz)/2 − dz² is −0.30, with z along the axis of Vzz. These counts move charge from anions to cations, so they compare only between sites with like neighbours, and to about 0.03 electron. A positive imbalance makes Vzz more positive, but uneven p orbitals, which aren't counted, often outweigh it.", "Where the asymmetry is near 1, Vzz's sign and axis say little.", "The remaining notes are on the crystal's structure and ground state.", "The crystal's relaxation moved far from the starting structure."]}, "run_times": {"this_property": ["r²SCAN+rVV10 single point with electric field gradients (12 atoms, 120 k-points): 14 s on 16 vCPUs (AMD EPYC).", "r²SCAN+rVV10 single point (12 atoms, 120 k-points): 23 s on 16 vCPUs (AMD EPYC).", "Together these used 9.9 vCPU-minutes."]}}